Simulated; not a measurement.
{"material": "Zn₀.₃₇₅Mg₀.₆₂₅S₀.₇₅Se₀.₂₅/Ge on GaAs(110)", "family": "junctions between semiconductors of different families", "design": {"substrate": "GaAs", "face": "110", "first": "Zn0.375Mg0.625S0.75Se0.25", "second": "Ge"}, "junction": "Zn₀.₃₇₅Mg₀.₆₂₅S₀.₇₅Se₀.₂₅/Ge on GaAs(110)", "substrate": "GaAs", "face": "110", "method": "VASP. Each layer is strained to the substrate's lattice and relaxed in r²SCAN+rVV10. Its band edges are HSE06's, plus the shift that spin–orbit coupling gives the valence edge in r²SCAN. A superlattice of the two, relaxed in r²SCAN, lines them up. An alloy's conduction edge is the centre of its lowest unfolded valley. Its valence edge comes from the centre of its cell's three top levels, split again by the standard three-band formula, with its parents' calculated splitting under this strain and the cell's own strength of spin–orbit coupling.", "check_against_measurements": {"summary": "Against 14 measured junctions between families, the barrier for holes missed by 0.38 eV on average and by up to 0.75. Ten have germanium or its tin alloy as one side, six of them from one laboratory, and all ten steps came out too large in size. Only two join a III–V to a II–VI, and both came out about 0.2 eV too small. The other two, with silicon and copper chloride, came out 0.6 eV too small, and silicon-rich layers were left out of these rules after that was seen. Ten were measured on (001), where the offset depends on the interface's make-up, and all were calculated on (110). Barriers for electrons missed by 0.34 on average, their changes were no better than predicting none, and the gaps weren't scored.", "properties": {"barrier for holes": {"bar": "missed, with values 0.38 eV off on average against a bar of 0.34, though its error in a change is 0.17 where predicting no change has 0.49", "least_change_taken_as_resolved": "0.65 eV"}}, "failed": {"barrier for electrons": "an error in a change of 0.34 eV, against a bar of 0.17 and 0.33 for predicting no change"}}, "limits": "The atoms are at rest and the interfaces abrupt. Each layer is taken as coherent and uniform, whether or not it could be grown so. This method's gaps are mostly too small, by up to about 0.3 eV in cubic III–V compounds, 0.5 in cubic II–VI ones and 0.9 in ZnO, so it can close a narrow gap that is really open. Real interfaces between families mix and dope each other, which is left out. Against the centre of the top levels in cells of 256 atoms, in r²SCAN without spin–orbit coupling, an alloy's valence edge was mostly within 0.04 eV, but up to 0.12 too low in alloys of very unlike anions, whose highest, partly localised level lay up to 0.18 above it. The small cell also mixes the valleys, so the conduction edge can lie 0.3 eV above the cell's lowest level, and is then uncertain by about 0.1.", "definition": "A barrier is the step in energy that a carrier meets in passing from the first layer into the second, as the mean of the superlattice's two interfaces. For electrons it is the second layer's conduction edge less the first's, and for holes the first layer's valence edge less the second's.", "barriers_eV": {"HSE06": {"electrons": -0.279, "holes": -2.458}, "HSE06 with spin–orbit coupling": {"electrons": -0.279, "holes": -2.5}}, "alignment_as_calculated": "of type I, with both carriers in the second layer, though its smaller barrier is near enough to zero for the method's error to change the type", "first_layer": {"material": "Zn0.375Mg0.625S0.75Se0.25", "cell": "one special quasirandom structure of 32 atoms", "unstrained_a_by_Vegards_law_A": 5.614, "mean_strain_in_plane_percent": 0.66, "strain_along_growth_axis_percent": -0.49, "mean_tensile_stress_in_plane_GPa": 0.8, "mean_bond_lengths_A": {"Mg–S": 2.449, "Mg–Se": 2.539, "Zn–S": 2.364, "Zn–Se": 2.452}, "band_gap_eV": {"HSE06": 3.543, "HSE06 with spin–orbit coupling": 3.49}, "HSE06_valleys_above_conduction_edge_eV": {"Γ": [0.0], "X": [0.76, 0.76, 0.73], "Δ": [0.94, 0.94, 0.91], "L": [1.51, 1.51, 1.54, 1.49]}, "splitting_of_top_two_valence_bands_from_its_parents_under_this_strain_eV": 0.046, "small_cells_own_highest_level_above_the_valence_edge_eV": 0.013, "structure_before_relaxing": {"cell_A": [[7.992, 0.0, 0.0], [0.0, 11.302, 0.0], [0.0, 0.0, 7.908]], "symbols": ["Zn", "Se", "Mg", "S", "Zn", "S", "Zn", "S", "Mg", "Se", "Mg", "Se", "Mg", "S", "Mg", "S", "Mg", "S", "Zn", "S", "Mg", "S", "Zn", "S", "Mg", "S", "Mg", "Se", "Mg", "S", "Zn", "S"], "positions_A": [[0.0, 0.0, 0.989], [0.0, 1.413, 2.966], [1.998, 2.826, 2.966], [1.998, 4.238, 0.989], [0.0, 0.0, 4.943], [0.0, 1.413, 6.92], [1.998, 2.826, 6.92], [1.998, 4.238, 4.943], [0.0, 5.651, 0.989], [0.0, 7.064, 2.966], [1.998, 8.476, 2.966], [1.998, 9.889, 0.989], [0.0, 5.651, 4.943], [0.0, 7.064, 6.92], [1.998, 8.476, 6.92], [1.998, 9.889, 4.943], [3.996, 0.0, 0.989], [3.996, 1.413, 2.966], [5.994, 2.826, 2.966], [5.994, 4.238, 0.989], [3.996, 0.0, 4.943], [3.996, 1.413, 6.92], [5.994, 2.826, 6.92], [5.994, 4.238, 4.943], [3.996, 5.651, 0.989], [3.996, 7.064, 2.966], [5.994, 8.476, 2.966], [5.994, 9.889, 0.989], [3.996, 5.651, 4.943], [3.996, 7.064, 6.92], [5.994, 8.476, 6.92], [5.994, 9.889, 4.943]]}, "structure_after_relaxing": {"cell_A": [[7.992, 0.0, 0.0], [0.0, 11.302, 0.0], [0.0, 0.0, 7.9]], "symbols": ["Zn", "Se", "Mg", "S", "Zn", "S", "Zn", "S", "Mg", "Se", "Mg", "Se", "Mg", "S", "Mg", "S", "Mg", "S", "Zn", "S", "Mg", "S", "Zn", "S", "Mg", "S", "Mg", "Se", "Mg", "S", "Zn", "S"], "positions_A": [[-0.015, 0.091, 0.907], [-0.057, 1.393, 2.992], [2.043, 2.861, 2.967], [1.997, 4.182, 0.899], [-0.033, -0.017, 5.026], [-0.005, 1.458, 6.891], [1.984, 2.792, 6.898], [2.033, 4.192, 5.019], [-0.05, 5.525, 0.89], [0.004, 6.979, 2.966], [2.025, 8.509, 3.019], [1.989, 10.002, 0.969], [-0.003, 5.513, 5.02], [-0.061, 7.067, 6.894], [1.982, 8.453, 6.86], [1.942, 9.985, 4.963], [4.046, 0.19, 0.963], [4.054, 1.49, 3.005], [5.961, 2.837, 2.979], [5.954, 4.106, 0.97], [3.999, 0.031, 4.97], [3.991, 1.552, 6.874], [5.997, 2.781, 6.902], [5.991, 4.122, 4.962], [3.998, 5.621, 0.956], [3.991, 7.034, 2.976], [5.965, 8.49, 3.023], [6.034, 9.914, 0.91], [4.041, 5.609, 4.968], [4.06, 7.109, 6.898], [6.016, 8.44, 6.852], [6.028, 9.916, 5.018]]}}, "second_layer": {"material": "Ge", "cell": "four atoms", "unstrained_a_by_Vegards_law_A": 5.65, "mean_strain_in_plane_percent": 0.02, "strain_along_growth_axis_percent": 0.04, "mean_tensile_stress_in_plane_GPa": -0.0, "mean_bond_lengths_A": {"Ge–Ge": 2.447}, "band_gap_eV": {"HSE06": 0.806, "HSE06 with spin–orbit coupling": 0.711}, "HSE06_valleys_above_conduction_edge_eV": {"L": [0.0, 0.0, -0.0, -0.0], "Γ": [0.08], "Δ": [0.24, 0.24, 0.24], "X": [0.44, 0.44, 0.44]}, "r2SCAN_splitting_of_top_two_valence_bands_eV": 0.002, "structure_before_relaxing": {"cell_A": [[3.996, 0.0, 0.0], [0.0, 5.651, 0.0], [0.0, 0.0, 3.995]], "symbols": ["Ge", "Ge", "Ge", "Ge"], "positions_A": [[0.0, 0.0, 0.999], [0.0, 1.413, 2.996], [1.998, 2.826, 2.996], [1.998, 4.238, 0.999]]}, "structure_after_relaxing": {"cell_A": [[3.996, 0.0, 0.0], [0.0, 5.651, 0.0], [0.0, 0.0, 3.997]], "symbols": ["Ge", "Ge", "Ge", "Ge"], "positions_A": [[0.0, 0.0, 0.999], [-0.0, 1.413, 2.998], [1.998, 2.826, 2.998], [1.998, 4.238, 0.999]]}}, "superlattice_before_relaxing": {"cell_A": [[7.992, 0.0, 0.0], [0.0, 11.302, 0.0], [0.0, 0.0, 31.788]], "symbols": ["Zn", "Se", "Mg", "S", "Zn", "S", "Zn", "S", "Mg", "Se", "Mg", "Se", "Mg", "S", "Mg", "S", "Mg", "S", "Zn", "S", "Mg", "S", "Zn", "S", "Mg", "S", "Mg", "Se", "Mg", "S", "Zn", "S", "Zn", "Se", "Mg", "S", "Zn", "S", "Zn", "S", "Mg", "Se", "Mg", "Se", "Mg", "S", "Mg", "S", "Mg", "S", "Zn", "S", "Mg", "S", "Zn", "S", "Mg", "S", "Mg", "Se", "Mg", "S", "Zn", "S", "Ge", "Ge", "Ge", "Ge", "Ge", "Ge", "Ge", "Ge", "Ge", "Ge", "Ge", "Ge", "Ge", "Ge", "Ge", "Ge", "Ge", "Ge", "Ge", "Ge", "Ge", "Ge", "Ge", "Ge", "Ge", "Ge", "Ge", "Ge", "Ge", "Ge", "Ge", "Ge", "Ge", "Ge", "Ge", "Ge", "Ge", "Ge", "Ge", "Ge", "Ge", "Ge", "Ge", "Ge", "Ge", "Ge", "Ge", "Ge", "Ge", "Ge", "Ge", "Ge", "Ge", "Ge", "Ge", "Ge", "Ge", "Ge", "Ge", "Ge", "Ge", "Ge", "Ge", "Ge"], "positions_A": [[7.977, 0.091, 0.907], [7.935, 1.393, 2.992], [2.043, 2.861, 2.967], [1.997, 4.182, 0.899], [7.959, 11.285, 5.026], [7.986, 1.458, 6.891], [1.984, 2.792, 6.898], [2.033, 4.192, 5.019], [7.942, 5.525, 0.89], [0.004, 6.979, 2.966], [2.025, 8.509, 3.019], [1.989, 10.002, 0.969], [7.989, 5.513, 5.02], [7.931, 7.067, 6.894], [1.982, 8.453, 6.86], [1.942, 9.985, 4.963], [4.046, 0.19, 0.963], [4.054, 1.49, 3.005], [5.961, 2.837, 2.979], [5.954, 4.106, 0.97], [3.999, 0.031, 4.97], [3.991, 1.552, 6.874], [5.997, 2.781, 6.902], [5.991, 4.122, 4.962], [3.998, 5.621, 0.956], [3.991, 7.034, 2.976], [5.965, 8.49, 3.023], [6.034, 9.914, 0.91], [4.041, 5.609, 4.968], [4.06, 7.109, 6.898], [6.016, 8.44, 6.852], [6.028, 9.916, 5.018], [7.977, 0.091, 8.808], [7.935, 1.393, 10.893], [2.043, 2.861, 10.868], [1.997, 4.182, 8.799], [7.959, 11.285, 12.927], [7.986, 1.458, 14.791], [1.984, 2.792, 14.799], [2.033, 4.192, 12.919], [7.942, 5.525, 8.79], [0.004, 6.979, 10.866], [2.025, 8.509, 10.919], [1.989, 10.002, 8.869], [7.989, 5.513, 12.921], [7.931, 7.067, 14.794], [1.982, 8.453, 14.761], [1.942, 9.985, 12.863], [4.046, 0.19, 8.863], [4.054, 1.49, 10.906], [5.961, 2.837, 10.88], [5.954, 4.106, 8.871], [3.999, 0.031, 12.87], [3.991, 1.552, 14.775], [5.997, 2.781, 14.802], [5.991, 4.122, 12.862], [3.998, 5.621, 8.857], [3.991, 7.034, 10.876], [5.965, 8.49, 10.924], [6.034, 9.914, 8.81], [4.041, 5.609, 12.868], [4.06, 7.109, 14.798], [6.016, 8.44, 14.752], [6.028, 9.916, 12.918], [0.0, 0.0, 16.8], [0.0, 1.413, 18.798], [1.998, 2.826, 18.798], [1.998, 4.238, 16.8], [0.0, 0.0, 20.797], [0.0, 1.413, 22.795], [1.998, 2.826, 22.795], [1.998, 4.238, 20.797], [0.0, 0.0, 24.794], [0.0, 1.413, 26.792], [1.998, 2.826, 26.792], [1.998, 4.238, 24.794], [0.0, 0.0, 28.791], [0.0, 1.413, 30.789], [1.998, 2.826, 30.789], [1.998, 4.238, 28.791], [0.0, 5.651, 16.8], [0.0, 7.064, 18.798], [1.998, 8.477, 18.798], [1.998, 9.889, 16.8], [0.0, 5.651, 20.797], [0.0, 7.064, 22.795], [1.998, 8.477, 22.795], [1.998, 9.889, 20.797], [0.0, 5.651, 24.794], [0.0, 7.064, 26.792], [1.998, 8.477, 26.792], [1.998, 9.889, 24.794], [0.0, 5.651, 28.791], [0.0, 7.064, 30.789], [1.998, 8.477, 30.789], [1.998, 9.889, 28.791], [3.996, 0.0, 16.8], [3.996, 1.413, 18.798], [5.994, 2.826, 18.798], [5.994, 4.238, 16.8], [3.996, 0.0, 20.797], [3.996, 1.413, 22.795], [5.994, 2.826, 22.795], [5.994, 4.238, 20.797], [3.996, 0.0, 24.794], [3.996, 1.413, 26.792], [5.994, 2.826, 26.792], [5.994, 4.238, 24.794], [3.996, 0.0, 28.791], [3.996, 1.413, 30.789], [5.994, 2.826, 30.789], [5.994, 4.238, 28.791], [3.996, 5.651, 16.8], [3.996, 7.064, 18.798], [5.994, 8.477, 18.798], [5.994, 9.889, 16.8], [3.996, 5.651, 20.797], [3.996, 7.064, 22.795], [5.994, 8.477, 22.795], [5.994, 9.889, 20.797], [3.996, 5.651, 24.794], [3.996, 7.064, 26.792], [5.994, 8.477, 26.792], [5.994, 9.889, 24.794], [3.996, 5.651, 28.791], [3.996, 7.064, 30.789], [5.994, 8.477, 30.789], [5.994, 9.889, 28.791]]}, "superlattice_after_relaxing": {"cell_A": [[7.992, 0.0, 0.0], [0.0, 11.302, 0.0], [0.0, 0.0, 31.788]], "symbols": ["Zn", "Se", "Mg", "S", "Zn", "S", "Zn", "S", "Mg", "Se", "Mg", "Se", "Mg", "S", "Mg", "S", "Mg", "S", "Zn", "S", "Mg", "S", "Zn", "S", "Mg", "S", "Mg", "Se", "Mg", "S", "Zn", "S", "Zn", "Se", "Mg", "S", "Zn", "S", "Zn", "S", "Mg", "Se", "Mg", "Se", "Mg", "S", "Mg", "S", "Mg", "S", "Zn", "S", "Mg", "S", "Zn", "S", "Mg", "S", "Mg", "Se", "Mg", "S", "Zn", "S", "Ge", "Ge", "Ge", "Ge", "Ge", "Ge", "Ge", "Ge", "Ge", "Ge", "Ge", "Ge", "Ge", "Ge", "Ge", "Ge", "Ge", "Ge", "Ge", "Ge", "Ge", "Ge", "Ge", "Ge", "Ge", "Ge", "Ge", "Ge", "Ge", "Ge", "Ge", "Ge", "Ge", "Ge", "Ge", "Ge", "Ge", "Ge", "Ge", "Ge", "Ge", "Ge", "Ge", "Ge", "Ge", "Ge", "Ge", "Ge", "Ge", "Ge", "Ge", "Ge", "Ge", "Ge", "Ge", "Ge", "Ge", "Ge", "Ge", "Ge", "Ge", "Ge", "Ge", "Ge"], "positions_A": [[7.975, 0.008, 0.918], [7.939, 1.178, 3.084], [2.038, 2.627, 3.024], [2.021, 4.034, 0.979], [7.971, 11.071, 5.095], [7.989, 1.256, 6.94], [1.985, 2.593, 6.942], [2.015, 3.981, 5.054], [7.971, 5.394, 0.96], [0.007, 6.776, 3.075], [2.026, 8.278, 3.05], [1.944, 9.787, 0.977], [7.97, 5.302, 5.105], [7.931, 6.862, 6.961], [1.979, 8.234, 6.867], [1.96, 9.776, 4.974], [4.015, -0.027, 1.068], [4.047, 1.27, 3.108], [5.96, 2.601, 3.041], [5.964, 3.978, 1.065], [4.016, -0.178, 5.066], [3.993, 1.347, 6.952], [6.0, 2.581, 6.942], [5.976, 3.916, 5.0], [4.009, 5.495, 1.073], [3.995, 6.843, 3.113], [5.971, 8.264, 3.088], [6.051, 9.755, 0.987], [4.019, 5.382, 5.062], [4.057, 6.905, 6.957], [6.014, 8.236, 6.893], [6.035, 9.709, 5.059], [7.97, -0.122, 8.841], [7.937, 1.202, 10.902], [2.043, 2.656, 10.855], [2.014, 4.004, 8.821], [7.969, 11.077, 12.917], [7.992, 1.302, 14.768], [1.985, 2.723, 14.854], [2.025, 4.0, 12.869], [7.968, 5.349, 8.873], [0.012, 6.792, 10.954], [2.038, 8.305, 10.913], [1.977, 9.782, 8.865], [7.968, 5.291, 12.986], [7.912, 6.944, 14.826], [1.989, 8.311, 14.735], [1.969, 9.808, 12.817], [4.027, -0.039, 8.925], [4.051, 1.291, 10.943], [5.958, 2.64, 10.856], [5.977, 3.931, 8.879], [4.021, -0.143, 12.921], [3.997, 1.374, 14.866], [6.008, 2.718, 14.838], [5.974, 3.925, 12.804], [4.021, 5.426, 8.907], [3.998, 6.839, 10.919], [5.967, 8.282, 10.946], [6.025, 9.707, 8.842], [4.028, 5.384, 12.886], [4.076, 6.961, 14.792], [6.005, 8.432, 14.864], [6.029, 9.742, 12.888], [0.008, 0.098, 16.827], [-0.003, 1.648, 18.737], [2.0, 3.06, 18.767], [1.986, 4.316, 16.672], [0.002, 0.207, 20.731], [-0.001, 1.625, 22.736], [1.996, 3.041, 22.769], [1.998, 4.451, 20.772], [-0.003, 0.217, 24.741], [-0.002, 1.625, 26.745], [1.997, 3.036, 26.774], [1.995, 4.452, 24.771], [-0.003, 0.231, 28.751], [-0.004, 1.513, 30.834], [2.0, 2.906, 30.646], [1.987, 4.485, 28.759], [-0.012, 5.729, 16.858], [0.005, 7.3, 18.748], [2.002, 8.724, 18.755], [2.003, 10.0, 16.676], [0.004, 5.868, 20.74], [-0.0, 7.28, 22.738], [1.997, 8.693, 22.775], [2.0, 10.092, 20.776], [-0.003, 5.866, 24.732], [-0.003, 7.286, 26.715], [1.997, 8.695, 26.763], [1.998, 10.11, 24.767], [-0.002, 5.901, 28.714], [-0.007, 7.126, 30.811], [1.992, 8.52, 30.615], [1.996, 10.121, 28.761], [3.995, 0.099, 16.861], [4.001, 1.647, 18.758], [5.994, 3.059, 18.78], [6.006, 4.295, 16.679], [3.994, 0.21, 20.744], [3.995, 1.63, 22.738], [5.994, 3.042, 22.773], [5.995, 4.46, 20.778], [3.995, 0.221, 24.734], [3.993, 1.623, 26.734], [5.99, 3.035, 26.79], [5.992, 4.45, 24.78], [3.991, 0.239, 28.739], [3.988, 1.516, 30.813], [5.981, 2.905, 30.68], [5.999, 4.487, 28.782], [4.007, 5.714, 16.821], [3.992, 7.285, 18.727], [5.991, 8.705, 18.764], [5.996, 9.991, 16.693], [3.993, 5.868, 20.736], [3.994, 7.279, 22.74], [5.993, 8.692, 22.768], [5.991, 10.097, 20.769], [3.994, 5.865, 24.74], [3.993, 7.274, 26.739], [5.988, 8.695, 26.761], [5.99, 10.107, 24.763], [3.992, 5.888, 28.752], [3.998, 7.141, 30.845], [5.994, 8.521, 30.602], [5.988, 10.128, 28.755]]}, "run_times": ["r²SCAN+rVV10 relaxation of a strained layer in VASP, 2 runs (4 to 32 atoms): 121 to 5,444 s each on 16 vCPUs (AMD EPYC).", "r²SCAN and HSE06 levels of a strained layer in VASP, 2 runs (4 to 32 atoms): 413 to 1,433 s each on 16 vCPUs (AMD EPYC).", "r²SCAN levels of a strained layer, without and with spin–orbit coupling, in VASP, 2 runs (4 to 32 atoms): 45 to 688 s each on 16 vCPUs (AMD EPYC).", "r²SCAN relaxation of the superlattice in VASP (128 atoms): 4,898 s on 60 vCPUs (AMD EPYC)."]}